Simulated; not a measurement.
{"formula": "YCoRhGe2", "space_group": "I-4m2", "property": "orbital make-up of the electronic states", "method": {"name": "r²SCAN, with Löwdin's projections of the states", "program": "our DFT code", "known_error": "In our tests on 61 crystals, our DFT code and VASP agreed within 0.05 eV on a centre and 1 point on a share nine times in ten, but another choice of orbitals often changes a share by 10 to 60% of itself, and typically moves a centre by 0.1 eV, or by 0.3 for an early metal's d and 0.7 for a metal's p."}, "notes": ["Our DFT code projects the states on free atoms' orbitals, made orthogonal by Löwdin's method, and our own script averages over energy, so counts and shares are approximate.", "A shell's centre is the mean energy of the middle 80% of its filled states, over all its element's atoms, and its marks are the means around their 10% and 90% points. Its count includes its share of the bonds, so a formally empty shell has one too.", "Energies are from the Fermi level, and states are counted down to −12 eV, or −17 for Y 4d, Ge 4s and Ge 4p. A shell may have gaps between its marks, so its centre is a mean and needn't be a level. Weight in a distant band can pull a mark far out, and the centre too.", "Densities of states are of both spins, and are converged to about 5%, except beside narrow peaks and in dips. Those at the Fermi level are averaged over about 0.1 eV, so beside a steep edge they take in its tail.", "The rest of the states lies in shells that aren't named, such as most elements' outer s, or in no orbital, as between the atoms. Most metals' empty p shells aren't projected on, so their neighbours' counts and shares take in part of that weight.", "The d shell of Y is wide enough to take in part of the neighbours' states, so its weight in the filled states and at the Fermi level can be too high.", "The remaining notes are on the crystal's structure and ground state.", "r²SCAN puts the magnetic metals Cr, Fe and Co too low in energy beside many of their compounds, so one that has been made can seem unstable, most of all where that element is among its competing phases."], "caution": "The crystal's structure or ground state is in some doubt; see the notes after the results.", "values": {"filled_shells": {"Y 4d": {"electrons_per_atom": 2.0, "centre_eV": -2.7, "lower_mark_eV": -8.1, "upper_mark_eV": -0.4}, "Co 3d": {"electrons_per_atom": 7.9, "centre_eV": -1.89, "lower_mark_eV": -3.6, "upper_mark_eV": -0.6}, "Rh 4d": {"electrons_per_atom": 8.4, "centre_eV": -3.03, "lower_mark_eV": -5.1, "upper_mark_eV": -1.1}, "Ge 4s": {"electrons_per_atom": 1.3, "centre_eV": -9.5, "lower_mark_eV": -11.0, "upper_mark_eV": -5.1}, "Ge 4p": {"electrons_per_atom": 3.0, "centre_eV": -3.67, "lower_mark_eV": -6.3, "upper_mark_eV": -1.2}}, "states_at_the_fermi_level_per_eV_per_atom": 0.49, "mean_states_per_eV_per_atom_in_ranges_from_the_fermi_level": {"−1.5 to 0 eV": 0.84, "−0.3 to 0 eV": 0.59, "0 to 0.3 eV": 0.45, "0 to 1.5 eV": 0.49}, "shares_at_the_fermi_level_percent": {"Co 3d": 29, "Y 4d": 23, "Rh 4d": 20, "Ge 4p": 19, "Ge 4s": 2, "the rest": 7}, "states_at_the_fermi_level_per_eV_per_atom_of_its_element": {"Y 4d": 0.56, "Co 3d": 0.71, "Rh 4d": 0.48, "Ge 4s": 0.025, "Ge 4p": 0.24}}, "structure": {"cell": {"a": 4.105, "c": 9.977}, "sites": [["Y", "2a", 0, 0, 0], ["Co", "2c", 0, 0.5, 0.25], ["Rh", "2d", 0, 0.5, 0.75], ["Ge", "4e", 0, 0, 0.3729]], "relaxed_in": "r²SCAN", "starting_structure": "a calculated one from the Alexandria database"}, "ground_state": {"method": "r²SCAN", "program": "our DFT code", "energy_above_hull_meV_per_atom": 20, "magnetic_order": "antiferromagnetic"}, "notes_on_the_results": {"notes": ["Within 1.5 eV of the Fermi level the density of states, per eV and atom and averaged over about 0.1 eV, is highest (1.19) at −0.95 eV. It stays above half of that from −1.88 to −0.53 eV, which reaches beyond those 1.5 eV. Within 1.5 eV of the Fermi level it is lowest (0.41) at +0.65 eV.", "The remaining notes are on the crystal's structure and ground state.", "Only some starts reach its moments, and DFT often gives such a metal moments that the real one lacks, so this one's may not be real."]}, "run_times": {"this_property": ["Our DFT code, r²SCAN single point with density of states (10 atoms, 294 k-points, 2,028-point k-mesh for the density of states, spin-polarised): 2.0 min on 16 vCPUs (AMD EPYC)."]}}